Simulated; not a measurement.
{"formula": "SrLa2YS4", "space_group": "P2/m", "property": "optical response and colour of a metal", "method": {"name": "r²SCAN", "program": "dft", "known_error": "In our tests on 21 metals, its reflectance near 633 nm missed the measured one by 4 percentage points in the median, but by 19 to 28 in copper, TiN and AuAl₂, and in an earlier test by 38 in VN."}, "notes": ["The spectrum is that of independent particles, without local fields or spin–orbit coupling. The free electrons' damping isn't calculated, but taken as 0.1 eV. The transitions between bands are smeared by 0.1 eV, and their lifetimes, which would smooth peaks and dips, are left out.", "A reflectance is a flat surface's at normal incidence, and the colour is that of its mirror reflection in daylight. They and ε are means over polarisations. The film is free-standing and has that mean ε, and the sunlight is AM1.5G. The sphere is far smaller than the wavelength, and a value for a range is a mean over photon energy. The dip is the lowest clear local minimum from 390 to 750 nm, and its place is only rough.", "r²SCAN misplaces the f levels of La, so the transitions from or to them are unreliable.", "The lowest plasmon is taken as the first energy at which ε₁ rises through zero with an ε₂ under 2, or under 5 if that zero is sharp. The strongest peak of energy loss can lie far higher."], "values": {"unscreened_plasma_energy_of_free_electrons_eV": 4.32, "least_unscreened_plasma_energy_over_polarisations_eV": 4.1, "polarisation_of_plasmon_and_onset": "in the direction in which the crystal conducts best", "lowest_plasmon_eV": 2.61, "interband_onset_eV": null, "width_of_clear_window_above_plasmon_eV": 0.0, "reflectance_percent": {"450 nm": 10, "550 nm": 24, "633 nm": 40, "650 nm": 46}, "permittivity_at_633_nm": {"ε1": -1.2, "ε2": 2.2}, "dip_in_reflectance": {"wavelength_nm": 410, "reflectance_percent": 5}, "interband_ε2": {"0.5 eV": 34, "0.75 eV": 8.1, "1 eV": 2.9, "1.25 eV": 1.7, "1.5 eV": 1.4, "2 eV": 2.1, "3 eV": 0.96, "5 eV": 4.2}, "plasmonic_quality_−ε1/ε2_at_633_nm": 0.56, "colour_CIELAB": {"L*": 58, "a*": 5, "b*": 29, "C*": 29}, "sunlight_absorbed_by_an_opaque_piece_percent": 42, "daylight_through_a_10_nm_film_percent": 76, "width_of_hyperbolic_range_eV": 0.0, "absorption_of_a_small_sphere_in_water_um2_per_um3": {"400 to 700 nm": 34, "700 to 1350 nm": 24}, "mean_interband_ε2_from_800_to_2500_nm": 6.5}, "structure": {"cell": {"a": 7.127, "b": 4.093, "c": 7.158, "beta": 109.08}, "sites": [["Sr", "1a", 0, 0, 0], ["La", "1f", 0, 0.5, 0.5], ["La", "1g", 0.5, 0, 0.5], ["Y", "1e", 0.5, 0.5, 0], ["S", "2m", 0.2645, 0, 0.7649], ["S", "2n", 0.2582, 0.5, 0.2426]], "relaxed_in": "r²SCAN", "starting_structure": "a calculated one from the Alexandria database"}, "ground_state": {"method": "r²SCAN", "program": "dft", "energy_above_hull_meV_per_atom": 48, "magnetic_order": "none"}, "notes_on_the_results": {"notes": ["The free electrons' plasma energy is 4.32 eV (4.6 along b, 4.3 perpendicular to the bc plane and 4.1 along c). The plasmon is given for light polarised in the direction in which the crystal conducts best. With the transitions between bands, the lowest plasmon lies at 2.61 eV, where that polarisation's ε₁ rises through zero and ε₂, with the free electrons' part, is 1.9.", "Up to 8 eV, the mean ε₂ of the transitions between bands has a local peak of 2.5 at 2.2 eV. For light polarised in the direction in which the crystal conducts best, the ε₂ of the transitions between bands is already over 1 at 0.3 eV, the lowest energy that is looked at, so no onset is given. But it falls under 1 higher up. Counting only energies below 5 eV, it stays there longest from 2.94 eV, and that stretch ends at 3.86 eV. It is over 1 at the plasmon, so no clear window, in which it would stay under 1, opens there.", "At 633 nm, by axis, ε is −1.5 + 1.4i nearly perpendicular to the ab plane, −1.2 + 2.6i along b and −0.98 + 2.6i at 5° from a. Depending on the polarisation, the reflectance runs from 33 to 49%, a contrast of 16 points.", "Between 0.5 and 5 eV, a small sphere of it in water absorbs with its most prominent peak at 1.75 eV, where its cross-section for each volume is 99 μm² per μm³ and ε is −3.6 + 1.4i for the polarisation that absorbs most. The sphere's plasmon needs ε₁ near −3.5 and a small ε₂.", "From 2.19 eV to 2.62 eV, ε₁ is negative for one polarisation and positive for another. But to count as hyperbolic it has to be larger in size than ε₂ in both, and no such range is 0.05 eV wide. Within that stretch it comes nearest at 2.25 eV, where ε is −0.62 + 3.0i along b and 0.38 + 1.6i nearly perpendicular to the ab plane."]}, "run_times": {"this_property": ["r²SCAN single point with independent-particle optics (8 atoms, 324 k-points, 125 bands, k·p interpolation between the k-points): 2.9 min on 4 vCPUs (AMD EPYC)."]}}